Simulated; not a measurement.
{"formula": "KPd(SO4)2", "space_group": "C2/m", "property": "electric field gradients and quadrupole couplings", "method": {"name": "r²SCAN", "program": "dft", "known_error": "In our tests on 74 crystals, none a known magnet or with a U, 83 quadrupole couplings lay typically 10% from the measured ones, but small ones can be far off, and in four salts with nearly degenerate d orbitals Fe's Mössbauer splittings were mostly 1.6 to 3 times too large."}, "notes": ["The gradients are for atoms at rest. Vzz is the tensor's principal value of largest size. A coupling is the size of eQVzz/h, for the isotope's tabulated quadrupole moment Q (Stone, IAEA, INDC(NDS)-0833, 2021). A site's number counts its element's sites in the structure's order.", "The gradients are those of the magnetic state, whose order, uneven filling of the orbitals or slight distortion can give a site a gradient or an asymmetry that the structure's symmetry forbids. Where it makes a site's atoms differ, the largest is given. An NQR line leaves out the hyperfine field of that order, which would split it.", "The remaining notes are on the crystal's structure and ground state.", "r²SCAN can choose the wrong magnetic order, or give one to a crystal that really has none."], "caution": "The crystal's structure or ground state is in some doubt; see the notes after the results.", "structure": {"cell": {"a": 8.341, "b": 5.15, "c": 7.918, "beta": 93}, "sites": [["K", "2a", 0, 0, 0], ["Pd", "2c", 0, 0, 0.5], ["S", "4i", 0.378, 0, 0.6973], ["O", "4i", 0.2655, 0, 0.5508], ["O", "4i", 0.3118, 0, 0.8628], ["O", "8j", 0.0134, 0.2638, 0.3099]], "relaxed_in": "r²SCAN", "starting_structure": "a calculated one from the Alexandria database"}, "values": {"sites": {"K": {"Vzz_1e21_V_per_m2": -2.16, "asymmetry": 0.04, "Vzz_axis": "at 34° to its shortest bond (to O)", "isotope": "39K", "quadrupole_coupling_size_MHz": 3.15, "highest_NQR_line_MHz": 1.58}, "Pd": {"Vzz_1e21_V_per_m2": null}, "S": {"Vzz_1e21_V_per_m2": -3.15, "asymmetry": 0.45, "isotope": "33S", "quadrupole_coupling_size_MHz": 5.28, "highest_NQR_line_MHz": 2.73}, "O1": {"Vzz_1e21_V_per_m2": 13.7, "asymmetry": 0.35, "isotope": "17O", "quadrupole_coupling_size_MHz": 8.48, "highest_NQR_line_MHz": 2.49}, "O2": {"Vzz_1e21_V_per_m2": 12.4, "asymmetry": 0.17, "isotope": "17O", "quadrupole_coupling_size_MHz": 7.68, "highest_NQR_line_MHz": 2.29}, "O3": {"Vzz_1e21_V_per_m2": 14.7, "asymmetry": 0.71, "isotope": "17O", "quadrupole_coupling_size_MHz": 9.1, "highest_NQR_line_MHz": 2.53}}}, "ground_state": {"method": "r²SCAN", "program": "dft", "energy_above_hull_meV_per_atom": 0, "magnetic_order": "antiferromagnetic"}, "notes_on_the_results": {"notes": ["In 10²¹ V/m², Vzz comes out as −10.4 (asymmetry 0.13) at Pd. That isn't given as a value, since it's what is left of large parts that cancel, on which our codes have disagreed.", "The remaining notes are on the crystal's structure and ground state.", "Without a U, the gap in r²SCAN of a compound with moments on an open d shell can be several times too narrow."]}, "run_times": {"this_property": ["r²SCAN single point with electric field gradients (24 atoms, 128 k-points, spin-polarised): 23 s on 16 vCPUs (Intel Xeon)."]}}